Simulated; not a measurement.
{"formula": "BiVO4", "space_group": "I4_1/amd", "property": "point defect", "of": {"defect": "interstitial V"}, "method": {"name": "r²SCAN supercell at one k-point, searched from several starting structures in PBEsol, relaxed in VASP, given its energies by single points in our DFT code, corrected for its size, and set against HSE06's band edges", "program": "VASP 6.6.1 for the supercells' structures, with our DFT code for their energies, our DFT code for the band edges and the permittivity, and pydefect 0.10.1 for the correction", "known_error": "This sort of defect wasn't checked systematically, but donors' levels deeper than 0.1 eV were 0.4 eV from measured ones on average, and anion vacancies' 0.6 eV; formation energies were 0.5 eV off for Schottky and Frenkel pairs, nearly all in halides, and a like calculation of neutral oxygen vacancies was 0.8 eV off. All those tests but the oxygen vacancies' had VASP's energies for the supercells, and not our DFT code's. The cells weren't relaxed again in our DFT code, which would usually change the energies only slightly. A capture's relaxation and emission peak are more sensitive to that."}, "notes": ["Those differ slightly, which adds to the error of any difference between the runs, and can by itself fail a check.", "Charges from +5 to +1 were calculated, in a supercell of 48 atoms whose images lie 9.7 Å apart. There, at one mean-value k-point, away from Γ, VASP relaxed 23 defect structures with PBEsol, and then, with r²SCAN, the best at each charge that the defect held. A relaxation stops, often at its first step in the second functional, once it is predicted to gain under 4 meV more in the first or 8 meV in the second, and that gain is counted. One that runs out of steps may have up to 50 meV left. The size correction (after Kumagai and Oba) uses a static permittivity of 49 to 52 by axis.", "Only its likeliest places were calculated, so a lower one may have been missed. Only the nearest neighbours are listed, so longer bonds may be left out. In such a compound of Bi and V, HSE06's gap may be too wide as well as too narrow, and the levels' depths err with it. The edges' error also passes into the formation energies of charged states, and of those with a shallow or localised carrier.", "The remaining notes are on the crystal's structure and ground state.", "With spin–orbit coupling a gap in r²SCAN is usually too narrow, so it needn't be nearer the real one than the gap without."], "caution": "Some of these results are doubtful; see the notes after them.", "structure": {"origin_choice": 2, "cell": {"a": 7.303, "c": 6.441}, "sites": [["Bi", "4a", 0, 0.75, 0.125], ["V", "4b", 0, 0.25, 0.375], ["O", "16h", 0, 0.0689, 0.2059]], "relaxed_in": "r²SCAN", "starting_structure": "a measured one from the Crystallography Open Database"}, "values": {"host_band_gap_eV": 3.74, "stable_charges": [5, 4, 3, 2, 1, 0], "further_charges_may_be_stable": true, "transition_levels": [{"charges": "+5/+4", "above_valence_band_eV": 1.52, "below_conduction_band_eV": 2.22}, {"charges": "+4/+3", "above_valence_band_eV": 1.81, "below_conduction_band_eV": 1.93}, {"charges": "+3/+2", "above_valence_band_eV": 2.38, "below_conduction_band_eV": 1.36}, {"charges": "+2/+1", "above_valence_band_eV": 3.26, "below_conduction_band_eV": 0.48}, {"charges": "+1/0", "above_valence_band_eV": null, "below_conduction_band_eV": null}], "formation_energy_with_fermi_level_at_valence_band_top_eV": {"+5": -9.09, "+4": -7.56, "+3": -5.75, "+2": -3.37, "+1": -0.12, "0": null}, "formation_energy_with_fermi_level_in_mid_gap_eV": -0.14, "growth_for_these_energies": {"favours_the_defect": "most", "chemical_potentials_from_elements_at_0_K_eV": {"V": -3.21}, "in_equilibrium_with": ["elemental Bi", "solid V₅O₉"]}, "opposite_growth": {"chemical_potentials_from_elements_at_0_K_eV": {"V": -6.65}, "in_equilibrium_with": ["O₂ gas at 1000 K and 1 bar", "solid Bi₄V₂O₁₁ from the Materials Project"], "adds_to_formation_energy_eV": 3.44}, "unpaired_electrons": {"+5": 0, "+4": 1, "+3": 2, "+2": 3, "+1": 2}, "capture_of_a_carrier": {"charge_before": 4, "captures": "electron", "zero_phonon_line_eV": 1.93, "relaxation_energy_eV": 0.71, "mean_phonon_energy_meV": 75, "huang_rhys_factor": null, "classical_barrier_to_nonradiative_capture_eV": null, "emission_peak_if_radiative_eV": 1.22, "emission_width_at_300_K_eV": 0.57}}, "ground_state": {"method": "r²SCAN", "program": "our DFT code", "energy_above_hull_meV_per_atom": 0, "magnetic_order": "none"}, "notes_on_the_results": {"notes": ["Aligned by the mean electrostatic potential, HSE06's valence-band top lies 0.46 eV below r²SCAN's, and its conduction-band bottom 0.42 eV above r²SCAN's, whose gap is 2.87 eV with the supercell's settings. These values leave out spin–orbit coupling, which narrows the ground state's gap by 0.20 eV. Unless it is said below, a deep level stays put while those edges move, so its depth changes by that edge's shift.", "The formation energies and levels are from single points in our DFT code with r²SCAN, at the same k-point, on the structures that VASP relaxed: the perfect cell's and the defect's at charges of +5, +4, +3, +2 and +1. The elements' energies are our DFT code's too, as the chemical potentials are. The structures, the spins, the orbitals that decide which states count, the band masses and the relaxation that follows a capture are VASP's. So are r²SCAN's own gap and band edges above, and the energy by which the perfect crystal traps a carrier, which therefore compares only roughly with the energies here.", "The level (+1/0) isn't given: a further electron may well be held like the one before it, but this method can't show how deeply. It isn't known whether the defect can turn negative.", "At a charge of +3, with two unpaired electrons and 85% of the atoms' spin on one V, it has 6 O at 1.99 to 2.06 Å. At a charge of +2, with three unpaired electrons and 76% of the atoms' spin on one V, it has 6 O at 2.05 to 2.09 Å. At a charge of +4, with one unpaired electron and 83% of the atoms' spin on one V, it has 6 O at 1.81 to 2.03 Å. At a charge of +1, with two unpaired electrons and 60% of the atoms' spin on one V, it has 6 O at 2.04 to 2.14 Å. At a charge of +5, it has 6 O at 1.78 to 2.09 Å, and 4 O atoms have moved 0.6 to 0.7 Å towards it.", "From its element at 0 K, whatever else that would form, it costs 3.21 eV less.", "At a charge of +4 the defect can capture an electron from the conduction-band bottom, which frees 1.93 eV. The atoms then move, by 2.3 amu^½ Å in mass-weighted distance, and give 0.71 eV to phonons, so the emission peaks at 1.22 eV. Of that relaxation, 0.26 eV is the correction for the cell's size, mostly for the ions' polarisation beyond it. The motion and its forces are only those within the cell. By the forces that set off that motion, the phonons' mean energy is 75 meV. That makes the band 0.54 eV wide at half its height in the cold, and 0.57 eV at 300 K. The classical barrier to capture and the Huang–Rhys factor are too sensitive to the small forces that were left on the initial structure to be given. Any error in HSE06's gap passes into these energies. Stiff modes rule the phonons' mean energy, so a Huang–Rhys factor made from it would be a lower bound. This isn't the light of a transition within V's own d or f shells, which wasn't calculated. The electron is taken from its band's edge, though by this method it first traps itself in this crystal, by 0.47 eV, which would lower the zero-phonon line by as much. In our tests in GaN, this method's emission peaks were 0.15 to 0.9 eV too low.", "Where V has a partly filled d or f shell, its levels are less sure, since r²SCAN misplaces such a shell. At a charge of +5 the correction for the cell's size is 1.4 eV. It takes the charge as a point, and hasn't been tested here at so high a charge, so what rests on that state is less sure than usual.", "These numbers aren't settled, and are only for information. With the Fermi level at the valence-band top, the formation energy came out at 3.62 eV or less at a charge of 0. A bound isn't a run's energy, but that of the next charge with a weakly bound carrier added.", "O₂ is taken as no richer than at 1000 K and 1 bar, and all else is at 0 K. With the Fermi level less than 1.92 eV above the valence-band top its energy is below zero, so it would form until it had pushed the Fermi level back.", "Another form of this crystal is 1 meV per atom lower, so this one may be unstable to a distortion that this supercell can't hold.", "The remaining notes are on the crystal's structure and ground state.", "Without spin–orbit coupling, a wide gap in r²SCAN of an oxide of Bi is typically within about 10% of the measured edge of absorption."]}, "run_times": {"this_property": ["Our DFT code, r²SCAN single point (12 atoms, 4×4×4 k-mesh): 8 s on 4 vCPUs (AMD EPYC).", "Our DFT code, HSE06 single point with band energies (12 atoms, 4×4×4 k-mesh, bands at 3 k-points): 38 s on 16 vCPUs (AMD EPYC).", "Our DFT code, r²SCAN single point with band energies (12 atoms, 5×5×5 k-mesh, bands at 4 k-points): 7 s on 4 vCPUs (AMD EPYC).", "Our DFT code, r²SCAN DFPT Γ-point phonons, permittivity and Born charges with their ground state (12 atoms, 5×5×5 k-mesh, further k-points of its own for the field's response): 34 s on 16 vCPUs (AMD EPYC).", "pydefect, finite-size charge corrections, 31 runs: 2 to 4 s each on 4 vCPUs, summing to 80 s.", "Our DFT code, r²SCAN single point, 6 runs (1 k-point): from 18 s (48 atoms) to 59 s (49 atoms, spin-polarised, charged cell) on 4 vCPUs (Intel Xeon), summing to 4.3 min.", "Its runs, timed or not, include those on the perfect crystal, and any on an element, but not those behind its hull of competing phases."]}}